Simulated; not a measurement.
{"formula": "Np2S3", "space_group": "Pnma", "property": "Bader charges", "method": {"name": "r²SCAN, with Bader's analysis of the density", "program": "our DFT code", "known_error": "In our tests on over 100 crystals, our DFT code's and VASP's mean charges of an element differed by 0.01 e in the median, and by about 0.3 e at most, in perchlorates, where our DFT code's match a calculation with all the electrons."}, "notes": ["A Bader charge is not an oxidation state: in a salt it's usually smaller, and in an alloy it also counts how the atoms share the space.", "Our own script averages the atoms' charges, and gives any maximum of the density on a bond between two like atoms of a non-metal or metalloid to those atoms.", "Electrons between the atoms, as in an electride, count as an atom's unless the density has a maximum there.", "The values leave out spin–orbit coupling.", "The remaining notes are on the crystal's structure and ground state.", "A partly filled 5f shell has several states in r²SCAN, and a calculation can end in one that is up to 0.1 eV per atom above the lowest, with another gap and another ranking of the magnetic orders.", "The ground state's moments on neptunium are the spins alone, without the orbital moments that spin–orbit coupling brings. The real moments on neptunium, and their order, may be quite different, or they may vanish.", "r²SCAN puts the filled 5f levels of neptunium too high and the empty ones too low, which can close a gap, and then makes its magnetic order unreliable.", "r²SCAN can give a metal moments that are too large, or that the real one lacks, and can choose the wrong order."], "caution": "The crystal's structure or ground state is in some doubt; see the notes after the results.", "structure": {"cell": {"a": 10.955, "b": 3.982, "c": 10.58}, "sites": [["Np", "4c", 0.0077, 0.25, 0.1863], ["Np", "4c", 0.192, 0.25, 0.5084], ["S", "4c", 0.1228, 0.25, 0.9467], ["S", "4c", 0.2713, 0.25, 0.2021], ["S", "4c", 0.4516, 0.25, 0.8715]], "relaxed_in": "r²SCAN", "starting_structure": "a calculated one from the Materials Project"}, "values": {"mean_charges_e": {"Np": 1.86, "S": -1.24}, "mean_basin_volumes_Å3": {"Np": 20.4, "S": 24.8}}, "ground_state": {"method": "r²SCAN", "program": "our DFT code", "energy_above_hull_meV_per_atom": 0, "magnetic_order": "ferromagnetic"}, "notes_on_the_results": {"notes": ["The remaining notes are on the crystal's structure and ground state.", "Learned potentials relaxed some other structures of this formula and put them higher, and DFT didn't calculate them, so one may still be lower.", "The ground state's bands, in r²SCAN, touch or overlap only slightly, and that functional can close a real gap.", "Spin–orbit coupling takes the ground state's density of states at the Fermi level from 0.04 to 0.19 per eV per atom."]}, "run_times": {"this_property": ["Our DFT code, r²SCAN single point with Bader charges (20 atoms, 224 k-points, spin-polarised): 28 min on 16 vCPUs (AMD EPYC)."]}}